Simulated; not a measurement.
{"material": "ErSi on ZnTe(110)", "family": "semiconductors under one contact", "design": {"semiconductor": "ZnTe", "face": "(110)", "contact": "ErSi"}, "name": "ErSi on ZnTe(110)", "semiconductor": "ZnTe", "semiconductor_face": "(110)", "contact": "ErSi", "contact_structure": "CrB type", "contact_space_group": "Cmcm", "spin": "none, so any magnetic order is left out", "terminating_element": null, "segregated_element": null, "method": "Periodic cells of alternating semiconductor and contact, each with two interfaces and its own orientation of the contact, which takes the strain. The learned potential PET-MAD chose each cell's endings and arrangement. Our DFT code then relaxed all but the semiconductor's middle in r²SCAN (PAW, 480 eV). A barrier joins r²SCAN's Fermi level to the bulk's HSE06 band edges through the electrostatic potential in that middle, with spin–orbit coupling in the valence edge. It and the interface energy are means of the cell's two interfaces. The interface energy is against the bulk semiconductor and the strained contact, whose strain energy is the learned potential's, at the chemical potentials given, which are in the middle of any range that is left free, and against the pure element for any added atoms. That with no reservoir has each cell at the potentials that favour it least, of those that the two crystals allow. A relaxation has settled once its forces are under 0.12 eV/Å and the next step promises under 0.03 eV, or once they are under 0.35 eV/Å and two steps have gained under 0.03 eV.", "check_against_measurements": {"summary": "The calculated electron barriers were compared with 84 published values, for cleanly laid metals and a few silicides on 16 semiconductors, and their difference between two semiconductors under one contact was 0.42 eV off (root mean square), or 0.38 eV without two partly finished cases. Diamond, SiC, GaN and ZnO were then set aside, as their barriers had been 0.6 to 1.2 eV off in separate checks of changing the contact, and on the other eleven it was 0.30 eV off, against 0.58 eV for predicting none, with barriers that were 0.16 eV too low on average, and nearly 0.4 eV on ZnS, ZnTe and CdTe. The difference between two contacts on one III–V crystal was worse than predicting none, and so was that between two nitrides or other such compounds on Si or Ge. On Ge, counting a later comparison, six of the seven contacts that were calculated under 0.35 eV measure 0.49 to 0.60. The ordered alloys, InAs, GaSb, AlSb, AlP, BP, BAs, BeTe, CdSe, the polar faces of CdS, compound contacts on any of these but Si and Ge, hole barriers, interface energies and the effect of changing the face are unchecked.", "properties": {"electron barrier": {"bar": "missed, with an error in a change of 0.42 eV, against a bar of 0.40 and 1.50 for predicting no change, once two partly finished cases are counted", "least_change_taken_as_resolved": "0.45 eV"}}, "failed": {"a barrier's change between two contacts on one III–V crystal": "an error in a change of 0.22 eV, against a bar of 0.40 and 0.17 for predicting no change", "a barrier's change between two nitrides or other such compounds on Si or Ge": "an error in a change of 0.36 eV, against a bar of 0.40 and 0.26 for predicting no change"}}, "known_limit": "Where our DFT code holds a lanthanide's 4f shell in the core, it uses pslibrary's PAW files with an added f projector. That projector was set by agreement with VASP, so a repeat in VASP isn't wholly independent.", "notes": ["the 4f electrons of Er are held in the core, as for a trivalent atom", "every interface is clean and at 0 K; the search lets the outer 3 to 4 Å of each crystal mix, which for a reactive metal can take up most or all of the contact, as that may be only 11 Å thick", "the search is short and can miss the lowest arrangement, and the barriers have no image lowering or band bending", "the k-mesh is shifted to leave out the zone's centre, so states at a band's very edge aren't sampled; a negative barrier means that the Fermi level lies in the band, and its size is rough", "VASP supplied the band edges' small steps from the k-mesh to the true extrema, and the spin–orbit shift", "the learned potential was given Y in place of Er"], "caution": "Some of these results are doubtful; see the notes after them.", "electron_barrier_eV": 0.83, "hole_barrier_eV": 1.12, "hse06_band_gap_eV": 1.96, "interface_energy_J_per_m2": 0.14, "interface_energy_with_no_reservoir_J_per_m2": 1.1, "values_are": "means over the cells", "cells_without_a_result": 0, "barrier_standard_error_eV": 0.11, "barrier_standard_error_is": "from the difference between a cell's two interfaces", "chemical_potentials_against_the_elements_eV": {"Zn": -0.57, "Te": -0.57, "Er": -0.9, "Si": -0.9}, "cells": [{"contact_face": "(021)", "contact_strains_percent": [2.5, -5.0], "area_angstrom2": 105.8, "formula": "Er42Si32Te53Zn48", "electron_barrier_eV": 0.85, "hole_barrier_eV": 1.11, "interface_energy_J_per_m2": 0.13, "rough_electron_barriers_at_the_semiconductors_upper_and_lower_faces_from_the_field_in_its_middle_eV": [1.08, 0.62], "k_mesh": [4, 2, 1], "largest_force_eV_per_angstrom": 0.045, "relaxation_settled": true, "thickest_mixed_layer_angstrom": 2.1, "contact_atoms": 74, "contact_atoms_over_3.6_angstrom_from_the_semiconductors": 51, "structure_from_the_learned_potential": {"lattice_angstrom": [[8.647, 0.0, 0.0], [0.0, 12.229, 0.0], [0.165, 2.494, 43.334]], "species": ["Er", "Er", "Er", "Er", "Er", "Er", "Er", "Er", "Si", "Si", "Si", "Si", "Si", "Si", "Si", "Si", "Er", "Er", "Er", "Er", "Er", "Er", "Er", "Er", "Zn", "Te", "Zn", "Te", "Te", "Te", "Te", "Zn", "Er", "Zn", "Te", "Te", "Zn", "Te", "Zn", "Te", "Zn", "Te", "Zn", "Te", "Te", "Zn", "Zn", "Te", "Zn", "Te", "Te", "Te", "Te", "Zn", "Zn", "Zn", "Zn", "Te", "Te", "Te", "Te", "Zn", "Zn", "Zn", "Zn", "Te", "Te", "Te", "Te", "Zn", "Zn", "Zn", "Zn", "Te", "Te", "Te", "Te", "Zn", "Zn", "Zn", "Zn", "Te", "Te", "Te", "Te", "Zn", "Zn", "Zn", "Zn", "Te", "Te", "Te", "Te", "Zn", "Zn", "Zn", "Zn", "Zn", "Zn", "Zn", "Te", "Zn", "Te", "Te", "Te", "Te", "Te", "Zn", "Zn", "Te", "Te", "Zn", "Zn", "Zn", "Zn", "Zn", "Te", "Te", "Te", "Te", "Er", "Te", "Te", "Te", "Te", "Zn", "Zn", "Er", "Er", "Er", "Er", "Er", "Er", "Er", "Er", "Si", "Si", "Si", "Si", "Si", "Si", "Si", "Si", "Er", "Er", "Er", "Er", "Er", "Er", "Er", "Er", "Si", "Si", "Si", "Si", "Si", "Si", "Si", "Si", "Er", "Er", "Er", "Er", "Er", "Er", "Er", "Er", "Si", "Si", "Si", "Si", "Si", "Si", "Si", "Si"], "cartesian_positions_angstrom": [[1.879, 4.669, -17.851], [6.229, 4.664, -17.847], [8.39, 10.832, -17.713], [4.062, 10.833, -17.704], [6.22, 1.289, -17.678], [8.383, 7.486, -17.658], [4.06, 7.491, -17.653], [1.888, 1.286, -17.661], [4.045, 2.814, -16.517], [8.374, 2.819, -16.496], [6.229, 9.046, -16.451], [1.894, 9.038, -16.443], [4.061, 5.19, -15.984], [8.366, 5.181, -15.962], [6.244, 11.345, -15.675], [1.895, 11.325, -15.583], [1.861, 6.685, -14.742], [6.232, 6.718, -14.701], [1.91, 3.438, -14.662], [6.172, 3.344, -14.644], [4.063, 0.672, -14.47], [4.062, 9.482, -14.442], [8.401, 9.512, -14.407], [8.394, 0.694, -14.415], [8.25, 4.92, -13.556], [4.097, 5.106, -13.251], [5.151, 11.201, -12.351], [6.304, 8.62, -12.323], [1.958, 8.368, -12.251], [6.322, 1.468, -12.204], [1.919, 1.834, -12.192], [0.923, 5.827, -11.87], [2.166, 11.229, -11.765], [6.394, 3.054, -9.928], [4.319, 4.655, -9.89], [-0.002, 4.602, -9.726], [6.494, 9.183, -9.713], [8.617, 10.798, -9.689], [2.208, 3.146, -9.695], [4.285, 10.762, -9.601], [2.088, 9.233, -9.392], [6.498, 1.6, -7.655], [4.374, 5.998, -7.627], [6.475, 7.627, -7.608], [2.152, 1.557, -7.592], [8.616, 6.081, -7.543], [8.635, 0.053, -7.499], [2.179, 7.525, -7.508], [4.339, 0.11, -7.455], [0.0, 10.701, -5.405], [0.0, 4.586, -5.405], [4.324, 10.701, -5.405], [4.324, 4.586, -5.405], [2.162, 3.057, -5.405], [2.162, 9.172, -5.405], [6.486, 3.057, -5.405], [6.486, 9.172, -5.405], [2.162, 1.529, -3.243], [2.162, 7.643, -3.243], [6.486, 1.529, -3.243], [6.486, 7.643, -3.243], [4.324, 6.115, -3.243], [4.324, 0.0, -3.243], [0.0, 6.115, -3.243], [0.0, 0.0, -3.243], [4.324, 4.586, -1.081], [4.324, 10.701, -1.081], [0.0, 4.586, -1.081], [0.0, 10.701, -1.081], [6.486, 9.172, -1.081], [6.486, 3.057, -1.081], [2.162, 9.172, -1.081], [2.162, 3.057, -1.081], [6.486, 7.643, 1.081], [6.486, 1.529, 1.081], [2.162, 7.643, 1.081], [2.162, 1.529, 1.081], [0.0, 0.0, 1.081], [0.0, 6.115, 1.081], [4.324, 0.0, 1.081], [4.324, 6.115, 1.081], [0.0, 10.701, 3.243], [0.0, 4.586, 3.243], [4.324, 10.701, 3.243], [4.324, 4.586, 3.243], [2.162, 3.057, 3.243], [2.162, 9.172, 3.243], [6.486, 3.057, 3.243], [6.486, 9.172, 3.243], [2.162, 1.529, 5.405], [2.162, 7.643, 5.405], [6.486, 1.529, 5.405], [6.486, 7.643, 5.405], [4.324, 6.115, 5.405], [4.324, 0.0, 5.405], [0.0, 6.115, 5.405], [0.0, 0.0, 5.405], [2.164, 9.214, 7.512], [6.488, 9.198, 7.538], [6.486, 3.06, 7.549], [8.648, 10.718, 7.565], [2.163, 3.031, 7.564], [4.319, 4.57, 7.582], [0.004, 4.57, 7.585], [4.325, 10.728, 7.595], [2.166, 7.64, 9.612], [6.494, 7.647, 9.669], [4.339, 6.166, 9.696], [8.65, 6.157, 9.709], [6.489, 1.5, 9.73], [2.146, 1.496, 9.752], [8.628, 12.118, 9.819], [4.324, 12.185, 9.832], [2.193, 3.499, 11.374], [2.094, 9.233, 11.661], [6.538, 9.182, 11.793], [4.318, 10.609, 11.974], [8.638, 10.693, 11.987], [0.08, 4.885, 12.058], [4.246, 4.947, 12.064], [6.464, 2.909, 12.368], [4.176, 1.706, 13.958], [2.07, 7.879, 14.007], [6.429, 7.715, 14.028], [8.535, 1.576, 14.03], [2.096, 5.07, 14.333], [4.212, 11.307, 14.648], [4.22, 7.086, 16.031], [8.573, 7.051, 16.048], [6.38, 0.982, 16.078], [2.043, 0.983, 16.08], [6.437, 9.845, 16.204], [8.599, 3.748, 16.214], [4.175, 3.754, 16.224], [2.012, 9.87, 16.248], [6.387, 5.269, 17.289], [4.227, 11.377, 17.31], [8.538, 11.425, 17.341], [2.063, 5.303, 17.405], [4.219, 1.493, 18.054], [6.385, 7.591, 18.063], [2.07, 7.615, 18.079], [8.541, 1.5, 18.084], [4.23, 9.172, 19.211], [6.377, 3.052, 19.22], [8.545, 9.168, 19.226], [2.066, 3.049, 19.222], [4.228, 5.796, 19.34], [8.545, 5.794, 19.344], [2.066, 11.91, 19.337], [6.376, 11.911, 19.341], [8.544, 1.246, 20.523], [4.22, 1.248, 20.519], [2.064, 7.379, 20.531], [6.383, 7.372, 20.522], [8.546, 3.55, 21.213], [4.222, 3.554, 21.217], [2.065, 9.688, 21.223], [6.386, 9.686, 21.219], [8.549, 11.248, 22.414], [4.225, 11.248, 22.413], [2.062, 5.11, 22.391], [6.382, 5.109, 22.386], [8.547, 7.873, 22.491], [4.222, 7.877, 22.502], [2.062, 1.748, 22.497], [6.38, 1.748, 22.494], [8.546, 3.284, 23.674], [4.218, 3.284, 23.685], [2.06, 9.453, 23.683], [6.386, 9.452, 23.681], [8.545, 5.578, 24.337], [4.219, 5.597, 24.347], [2.065, 11.772, 24.4], [6.389, 11.768, 24.398]]}, "structure_relaxed_in_r2scan": {"lattice_angstrom": [[8.647, 0.0, 0.0], [0.0, 12.229, 0.0], [0.209, 2.563, 43.168]], "species": ["Er", "Er", "Er", "Er", "Er", "Er", "Er", "Er", "Si", "Si", "Si", "Si", "Si", "Si", "Si", "Si", "Er", "Er", "Er", "Er", "Er", "Er", "Er", "Er", "Zn", "Te", "Zn", "Te", "Te", "Te", "Te", "Zn", "Er", "Zn", "Te", "Te", "Zn", "Te", "Zn", "Te", "Zn", "Te", "Zn", "Te", "Te", "Zn", "Zn", "Te", "Zn", "Te", "Te", "Te", "Te", "Zn", "Zn", "Zn", "Zn", "Te", "Te", "Te", "Te", "Zn", "Zn", "Zn", "Zn", "Te", "Te", "Te", "Te", "Zn", "Zn", "Zn", "Zn", "Te", "Te", "Te", "Te", "Zn", "Zn", "Zn", "Zn", "Te", "Te", "Te", "Te", "Zn", "Zn", "Zn", "Zn", "Te", "Te", "Te", "Te", "Zn", "Zn", "Zn", "Zn", "Zn", "Zn", "Zn", "Te", "Zn", "Te", "Te", "Te", "Te", "Te", "Zn", "Zn", "Te", "Te", "Zn", "Zn", "Zn", "Zn", "Zn", "Te", "Te", "Te", "Te", "Er", "Te", "Te", "Te", "Te", "Zn", "Zn", "Er", "Er", "Er", "Er", "Er", "Er", "Er", "Er", "Si", "Si", "Si", "Si", "Si", "Si", "Si", "Si", "Er", "Er", "Er", "Er", "Er", "Er", "Er", "Er", "Si", "Si", "Si", "Si", "Si", "Si", "Si", "Si", "Er", "Er", "Er", "Er", "Er", "Er", "Er", "Er", "Si", "Si", "Si", "Si", "Si", "Si", "Si", "Si"], "cartesian_positions_angstrom": [[1.858, 4.631, -17.774], [6.22, 4.633, -17.763], [8.364, 10.812, -17.614], [4.047, 10.812, -17.61], [6.204, 1.284, -17.563], [8.356, 7.507, -17.548], [4.041, 7.509, -17.585], [1.872, 1.27, -17.54], [4.035, 2.811, -16.416], [8.37, 2.812, -16.41], [6.212, 9.044, -16.367], [1.874, 9.015, -16.33], [4.031, 5.228, -15.975], [8.36, 5.182, -15.949], [6.218, 11.348, -15.586], [1.866, 11.319, -15.456], [1.872, 6.673, -14.712], [6.182, 6.719, -14.719], [1.875, 3.491, -14.601], [6.188, 3.396, -14.592], [4.045, 0.704, -14.473], [4.052, 9.488, -14.438], [8.364, 9.457, -14.381], [8.355, 0.724, -14.407], [8.184, 5.154, -13.54], [4.113, 5.1, -13.253], [5.215, 11.203, -12.49], [6.295, 8.627, -12.322], [1.961, 8.348, -12.211], [6.332, 1.485, -12.205], [1.913, 1.81, -12.185], [1.139, 5.633, -11.918], [2.245, 11.214, -11.869], [6.405, 3.045, -9.914], [4.326, 4.647, -9.849], [0.015, 4.582, -9.74], [6.497, 9.231, -9.738], [8.654, 10.827, -9.758], [2.219, 3.123, -9.666], [4.274, 10.776, -9.626], [2.09, 9.224, -9.446], [6.505, 1.583, -7.639], [4.381, 6.011, -7.626], [6.484, 7.653, -7.621], [2.157, 1.541, -7.564], [8.619, 6.089, -7.574], [8.642, 0.03, -7.54], [2.182, 7.547, -7.522], [4.34, 0.097, -7.475], [0.0, 10.701, -5.405], [0.0, 4.586, -5.405], [4.324, 10.701, -5.405], [4.324, 4.586, -5.405], [2.162, 3.057, -5.405], [2.162, 9.172, -5.405], [6.486, 3.057, -5.405], [6.486, 9.172, -5.405], [2.162, 1.529, -3.243], [2.162, 7.643, -3.243], [6.486, 1.529, -3.243], [6.486, 7.643, -3.243], [4.324, 6.115, -3.243], [4.324, 0.0, -3.243], [0.0, 6.115, -3.243], [0.0, 0.0, -3.243], [4.324, 4.586, -1.081], [4.324, 10.701, -1.081], [0.0, 4.586, -1.081], [0.0, 10.701, -1.081], [6.486, 9.172, -1.081], [6.486, 3.057, -1.081], [2.162, 9.172, -1.081], [2.162, 3.057, -1.081], [6.486, 7.643, 1.081], [6.486, 1.529, 1.081], [2.162, 7.643, 1.081], [2.162, 1.529, 1.081], [0.0, 0.0, 1.081], [0.0, 6.115, 1.081], [4.324, 0.0, 1.081], [4.324, 6.115, 1.081], [0.0, 10.701, 3.243], [0.0, 4.586, 3.243], [4.324, 10.701, 3.243], [4.324, 4.586, 3.243], [2.162, 3.057, 3.243], [2.162, 9.172, 3.243], [6.486, 3.057, 3.243], [6.486, 9.172, 3.243], [2.162, 1.529, 5.405], [2.162, 7.643, 5.405], [6.486, 1.529, 5.405], [6.486, 7.643, 5.405], [4.324, 6.115, 5.405], [4.324, 0.0, 5.405], [0.0, 6.115, 5.405], [0.0, 0.0, 5.405], [2.159, 9.203, 7.536], [6.486, 9.208, 7.549], [6.48, 3.062, 7.562], [8.653, 10.724, 7.56], [2.16, 3.043, 7.575], [4.322, 4.572, 7.573], [-0.007, 4.566, 7.568], [4.315, 10.728, 7.563], [2.151, 7.577, 9.595], [6.487, 7.663, 9.675], [4.355, 6.138, 9.726], [8.609, 6.126, 9.72], [6.489, 1.496, 9.734], [2.132, 1.543, 9.77], [8.64, 12.128, 9.815], [4.293, 12.228, 9.766], [2.165, 3.525, 11.469], [2.08, 9.144, 11.655], [6.573, 9.204, 11.818], [4.295, 10.579, 11.8], [8.68, 10.707, 11.972], [0.024, 4.883, 12.059], [4.291, 4.897, 12.055], [6.479, 2.859, 12.372], [4.337, 1.67, 14.084], [2.097, 7.873, 14.079], [6.425, 7.835, 14.095], [8.524, 1.622, 14.114], [2.117, 5.026, 14.471], [3.024, 11.325, 14.035], [4.257, 7.08, 16.115], [8.565, 7.074, 16.123], [6.43, 0.962, 16.178], [2.088, 0.928, 16.112], [6.421, 9.806, 16.344], [8.632, 3.725, 16.311], [4.185, 3.728, 16.322], [2.071, 9.834, 16.373], [6.41, 5.25, 17.289], [4.274, 11.374, 17.359], [8.556, 11.384, 17.359], [2.082, 5.29, 17.42], [4.255, 1.464, 18.103], [6.407, 7.567, 18.091], [2.091, 7.577, 18.124], [8.574, 1.471, 18.113], [4.256, 9.139, 19.24], [6.409, 3.042, 19.213], [8.561, 9.137, 19.23], [2.089, 3.026, 19.234], [4.24, 5.801, 19.35], [8.576, 5.807, 19.358], [2.095, 11.909, 19.34], [6.411, 11.924, 19.373], [8.575, 1.238, 20.558], [4.244, 1.242, 20.554], [2.087, 7.369, 20.589], [6.406, 7.347, 20.575], [8.573, 3.577, 21.17], [4.248, 3.586, 21.182], [2.08, 9.704, 21.2], [6.411, 9.697, 21.188], [8.574, 11.261, 22.403], [4.243, 11.259, 22.394], [2.083, 5.111, 22.383], [6.413, 5.11, 22.379], [8.573, 7.902, 22.452], [4.238, 7.92, 22.487], [2.088, 1.8, 22.463], [6.407, 1.795, 22.447], [8.572, 3.314, 23.634], [4.245, 3.325, 23.647], [2.084, 9.504, 23.657], [6.413, 9.49, 23.656], [8.571, 5.614, 24.27], [4.24, 5.646, 24.289], [2.085, 11.854, 24.316], [6.414, 11.836, 24.3]]}}, {"contact_face": "(110)", "contact_strains_percent": [-1.3, -5.6], "area_angstrom2": 79.3, "formula": "Er32Si24Te40Zn35", "electron_barrier_eV": 0.82, "hole_barrier_eV": 1.14, "interface_energy_J_per_m2": 0.16, "k_mesh": [4, 4, 1], "largest_force_eV_per_angstrom": 0.101, "relaxation_settled": true, "thickest_mixed_layer_angstrom": 3.3, "contact_atoms": 56, "contact_atoms_over_3.6_angstrom_from_the_semiconductors": 38, "structure_from_the_learned_potential": {"lattice_angstrom": [[4.324, 6.115, 0.0], [-8.647, 6.115, 0.0], [-5.276, 1.626, 42.835]], "species": ["Si", "Si", "Si", "Si", "Si", "Si", "Si", "Si", "Er", "Er", "Er", "Er", "Er", "Er", "Er", "Te", "Zn", "Te", "Te", "Te", "Te", "Zn", "Te", "Zn", "Zn", "Zn", "Te", "Zn", "Te", "Te", "Zn", "Te", "Te", "Te", "Zn", "Zn", "Zn", "Te", "Te", "Te", "Zn", "Zn", "Zn", "Te", "Te", "Te", "Zn", "Zn", "Zn", "Te", "Te", "Te", "Zn", "Zn", "Zn", "Te", "Te", "Te", "Zn", "Zn", "Zn", "Te", "Te", "Te", "Zn", "Zn", "Zn", "Zn", "Te", "Zn", "Te", "Zn", "Te", "Zn", "Zn", "Te", "Zn", "Te", "Te", "Te", "Zn", "Te", "Te", "Er", "Er", "Zn", "Te", "Te", "Er", "Zn", "Zn", "Te", "Te", "Er", "Er", "Er", "Er", "Er", "Er", "Si", "Si", "Si", "Si", "Si", "Si", "Si", "Si", "Er", "Er", "Er", "Er", "Er", "Er", "Er", "Er", "Si", "Si", "Si", "Si", "Si", "Si", "Si", "Si", "Er", "Er", "Er", "Er", "Er", "Er", "Er", "Er"], "cartesian_positions_angstrom": [[-7.275, 7.484, -16.04], [-5.149, 10.613, -15.967], [-2.995, 4.418, -15.942], [-0.81, 7.481, -15.916], [-5.084, 8.291, -15.478], [-2.935, 11.276, -15.346], [-0.76, 5.132, -15.286], [-2.889, 2.08, -15.277], [-3.102, 6.735, -14.304], [-5.182, 3.695, -14.217], [1.349, 3.544, -14.233], [-0.636, 0.718, -14.108], [0.308, 6.626, -13.009], [-4.253, 9.827, -13.001], [-2.037, 3.807, -12.955], [-6.379, 7.623, -12.046], [-4.418, 5.609, -11.939], [-1.995, 8.123, -11.867], [-1.712, 1.299, -11.339], [0.011, 4.736, -10.088], [-4.313, 10.652, -9.848], [2.117, 3.029, -9.842], [-4.289, 4.58, -9.532], [-2.034, 3.176, -9.479], [-2.186, 9.266, -9.406], [0.028, 6.034, -7.663], [-6.544, 7.687, -7.62], [-4.308, 12.18, -7.607], [2.181, 7.596, -7.502], [-2.132, 7.559, -7.492], [-4.38, 6.208, -7.46], [-4.324, 4.586, -5.405], [-4.324, 10.701, -5.405], [0.0, 4.586, -5.405], [-2.162, 9.172, -5.405], [-6.486, 9.172, -5.405], [-2.162, 3.057, -5.405], [-2.162, 7.643, -3.243], [-6.486, 7.643, -3.243], [-2.162, 1.529, -3.243], [-4.324, 6.115, -3.243], [-8.647, 6.115, -3.243], [0.0, 6.115, -3.243], [-4.324, 4.586, -1.081], [-4.324, 10.701, -1.081], [0.0, 4.586, -1.081], [-2.162, 9.172, -1.081], [-6.486, 9.172, -1.081], [-2.162, 3.057, -1.081], [-2.162, 7.643, 1.081], [-6.486, 7.643, 1.081], [-2.162, 1.529, 1.081], [-4.324, 6.115, 1.081], [-8.647, 6.115, 1.081], [0.0, 6.115, 1.081], [-4.324, 4.586, 3.243], [-4.324, 10.701, 3.243], [0.0, 4.586, 3.243], [-2.162, 9.172, 3.243], [-6.486, 9.172, 3.243], [-2.162, 3.057, 3.243], [-2.162, 7.643, 5.405], [-6.486, 7.643, 5.405], [-2.162, 1.529, 5.405], [-4.324, 6.115, 5.405], [-8.647, 6.115, 5.405], [0.0, 6.115, 5.405], [-2.16, 3.085, 7.497], [-4.321, 4.568, 7.509], [-2.154, 9.18, 7.553], [-0.011, 4.583, 7.588], [-6.481, 9.134, 7.598], [-4.298, 10.693, 7.623], [0.168, 0.296, 9.51], [-4.426, 6.219, 9.521], [2.155, 7.601, 9.582], [0.007, 6.031, 9.782], [-6.392, 7.863, 9.878], [-2.211, 7.663, 10.026], [-4.395, 4.398, 11.492], [-2.388, 2.593, 11.99], [0.239, 4.504, 12.113], [-4.317, 12.051, 12.505], [-2.649, 9.618, 12.6], [-2.313, 6.025, 12.746], [1.448, 6.691, 13.31], [-4.821, 7.858, 13.984], [-0.857, 7.962, 14.479], [-0.474, 2.232, 14.522], [-7.082, 5.954, 14.772], [-4.759, 10.571, 14.941], [-2.596, 4.287, 15.086], [1.842, 6.092, 15.948], [-2.738, 9.09, 16.374], [-4.735, 5.91, 16.368], [-1.215, 5.792, 17.331], [-6.076, 9.114, 17.385], [-3.395, 2.662, 17.466], [-8.309, 6.128, 17.489], [-0.41, 2.897, 17.514], [-3.753, 7.492, 18.532], [-5.873, 4.42, 18.56], [0.665, 4.419, 18.993], [-1.451, 8.152, 19.092], [-3.593, 5.12, 19.121], [2.818, 5.15, 19.416], [0.667, 2.055, 19.462], [-1.563, 3.628, 20.494], [-5.852, 6.67, 20.408], [0.554, 6.691, 20.555], [-3.686, 9.733, 20.41], [-0.526, 0.581, 21.621], [-4.826, 3.661, 21.476], [1.66, 3.648, 21.642], [-2.683, 6.722, 21.499], [-7.051, 5.219, 22.76], [-2.747, 2.184, 22.778], [-4.88, 8.271, 22.762], [-0.605, 5.235, 22.793], [-4.828, 5.937, 23.337], [-0.51, 2.887, 23.382], [-2.656, 8.998, 23.337], [1.642, 5.946, 23.381], [-2.738, 4.481, 24.564], [-7.053, 7.501, 24.603], [-0.579, 7.524, 24.564], [-4.886, 10.558, 24.602], [-1.705, 1.43, 25.629], [-6.038, 4.494, 25.675], [0.478, 4.502, 25.649], [-3.883, 7.556, 25.685]]}, "structure_relaxed_in_r2scan": {"lattice_angstrom": [[4.324, 6.115, 0.0], [-8.647, 6.115, 0.0], [-5.245, 1.639, 42.682]], "species": ["Si", "Si", "Si", "Si", "Si", "Si", "Si", "Si", "Er", "Er", "Er", "Er", "Er", "Er", "Er", "Te", "Zn", "Te", "Te", "Te", "Te", "Zn", "Te", "Zn", "Zn", "Zn", "Te", "Zn", "Te", "Te", "Zn", "Te", "Te", "Te", "Zn", "Zn", "Zn", "Te", "Te", "Te", "Zn", "Zn", "Zn", "Te", "Te", "Te", "Zn", "Zn", "Zn", "Te", "Te", "Te", "Zn", "Zn", "Zn", "Te", "Te", "Te", "Zn", "Zn", "Zn", "Te", "Te", "Te", "Zn", "Zn", "Zn", "Zn", "Te", "Zn", "Te", "Zn", "Te", "Zn", "Zn", "Te", "Zn", "Te", "Te", "Te", "Zn", "Te", "Te", "Er", "Er", "Zn", "Te", "Te", "Er", "Zn", "Zn", "Te", "Te", "Er", "Er", "Er", "Er", "Er", "Er", "Si", "Si", "Si", "Si", "Si", "Si", "Si", "Si", "Er", "Er", "Er", "Er", "Er", "Er", "Er", "Er", "Si", "Si", "Si", "Si", "Si", "Si", "Si", "Si", "Er", "Er", "Er", "Er", "Er", "Er", "Er", "Er"], "cartesian_positions_angstrom": [[-7.318, 7.466, -16.024], [-5.169, 10.582, -15.968], [-3.028, 4.408, -15.941], [-0.826, 7.461, -15.915], [-5.116, 8.244, -15.446], [-2.936, 11.264, -15.284], [-0.751, 5.115, -15.282], [-2.897, 2.05, -15.266], [-3.096, 6.714, -14.347], [-5.186, 3.652, -14.249], [1.344, 3.51, -14.204], [-0.68, 0.651, -14.13], [0.329, 6.6, -13.062], [-4.258, 9.769, -13.061], [-2.05, 3.776, -13.052], [-6.361, 7.674, -11.986], [-4.442, 5.604, -11.98], [-1.994, 8.07, -11.879], [-1.711, 1.348, -11.389], [0.031, 4.774, -10.028], [-4.297, 10.687, -9.85], [2.132, 3.084, -9.812], [-4.289, 4.59, -9.543], [-2.023, 3.207, -9.508], [-2.188, 9.267, -9.432], [0.035, 6.046, -7.672], [-6.534, 7.692, -7.597], [-4.308, 12.189, -7.631], [2.186, 7.621, -7.509], [-2.13, 7.576, -7.482], [-4.373, 6.21, -7.485], [-4.324, 4.586, -5.405], [-4.324, 10.701, -5.405], [0.0, 4.586, -5.405], [-2.162, 9.172, -5.405], [-6.486, 9.172, -5.405], [-2.162, 3.057, -5.405], [-2.162, 7.643, -3.243], [-6.486, 7.643, -3.243], [-2.162, 1.529, -3.243], [-4.324, 6.115, -3.243], [-8.647, 6.115, -3.243], [0.0, 6.115, -3.243], [-4.324, 4.586, -1.081], [-4.324, 10.701, -1.081], [0.0, 4.586, -1.081], [-2.162, 9.172, -1.081], [-6.486, 9.172, -1.081], [-2.162, 3.057, -1.081], [-2.162, 7.643, 1.081], [-6.486, 7.643, 1.081], [-2.162, 1.529, 1.081], [-4.324, 6.115, 1.081], [-8.647, 6.115, 1.081], [0.0, 6.115, 1.081], [-4.324, 4.586, 3.243], [-4.324, 10.701, 3.243], [0.0, 4.586, 3.243], [-2.162, 9.172, 3.243], [-6.486, 9.172, 3.243], [-2.162, 3.057, 3.243], [-2.162, 7.643, 5.405], [-6.486, 7.643, 5.405], [-2.162, 1.529, 5.405], [-4.324, 6.115, 5.405], [-8.647, 6.115, 5.405], [0.0, 6.115, 5.405], [-2.163, 3.086, 7.524], [-4.323, 4.581, 7.516], [-2.164, 9.177, 7.588], [-0.006, 4.592, 7.586], [-6.464, 9.139, 7.612], [-4.296, 10.722, 7.628], [0.15, 0.281, 9.61], [-4.409, 6.205, 9.578], [2.147, 7.613, 9.609], [0.004, 6.028, 9.813], [-6.384, 7.859, 9.858], [-2.208, 7.685, 10.016], [-4.393, 4.389, 11.535], [-2.412, 2.584, 12.041], [0.166, 4.563, 12.117], [-4.267, 12.03, 12.499], [-2.644, 9.605, 12.664], [-2.38, 6.074, 12.801], [1.388, 6.678, 13.363], [-4.786, 7.875, 14.023], [-0.892, 7.952, 14.54], [-0.58, 2.094, 14.574], [-7.097, 5.969, 14.845], [-4.728, 10.58, 15.101], [-2.585, 4.295, 15.121], [1.824, 6.109, 15.988], [-2.734, 9.097, 16.431], [-4.715, 5.912, 16.398], [-1.238, 5.8, 17.378], [-6.076, 9.071, 17.453], [-3.402, 2.648, 17.488], [-8.298, 6.116, 17.496], [-0.428, 2.899, 17.475], [-3.751, 7.498, 18.546], [-5.869, 4.417, 18.566], [0.656, 4.457, 18.941], [-1.434, 8.151, 19.106], [-3.59, 5.113, 19.121], [2.837, 5.137, 19.392], [0.662, 2.046, 19.456], [-1.536, 3.635, 20.457], [-5.856, 6.664, 20.37], [0.558, 6.665, 20.529], [-3.673, 9.749, 20.387], [-0.535, 0.585, 21.571], [-4.82, 3.667, 21.451], [1.67, 3.64, 21.583], [-2.691, 6.721, 21.466], [-7.06, 5.234, 22.677], [-2.747, 2.183, 22.691], [-4.878, 8.272, 22.694], [-0.621, 5.238, 22.714], [-4.812, 5.926, 23.29], [-0.49, 2.874, 23.323], [-2.64, 8.994, 23.287], [1.656, 5.925, 23.328], [-2.736, 4.462, 24.463], [-7.044, 7.512, 24.486], [-0.569, 7.518, 24.457], [-4.882, 10.545, 24.491], [-1.693, 1.418, 25.527], [-6.032, 4.497, 25.571], [0.478, 4.49, 25.565], [-3.867, 7.545, 25.586]]}}], "notes_on_the_results": {"notes": ["in cells 1 and 2 the two interfaces together are rich in the semiconductor's anions, as the search could choose among a face's endings and add atoms; a real contact with fewer to draw on could have another barrier", "in all of its cells the two crystals have mixed, so the interface isn't abrupt: the barrier there is that of the mixed layer found, and not of the contact's own crystal and face, and the interface energy includes the heat of that reaction, as far as this thin cell and short search let it go", "the search could add or remove atoms at the chemical potentials given, as if from a reservoir, and the interface energy includes what that gained; had the two crystals been their only source, with pure elements left over, the same cells would give 1.10 J/m², or less if those elements reacted in turn", "the calculated gap is 0.2 to 0.4 eV narrower than the measured one"]}, "run_times": ["structure search with the learned potential PET-MAD, 2 runs (131 to 175 atoms): 713 to 822 s each on 16 vCPUs (AMD EPYC).", "r²SCAN relaxation in our DFT code (175 atoms): 452 s on 60 vCPUs (Intel Xeon).", "r²SCAN single point in our DFT code (175 atoms): 507 s on 60 vCPUs (Intel Xeon).", "r²SCAN relaxation in our DFT code (131 atoms): 153 s on 16 vCPUs (AMD EPYC).", "r²SCAN single point in our DFT code (131 atoms): 229 s on 60 vCPUs (Intel Xeon)."]}